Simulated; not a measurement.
{"formula": "ZnSnAs2", "space_group": "I-42d", "property": "the electronic and static permittivities, Born charges and optical vibrations at Γ", "method": {"name": "the dielectric response, starting from the crystal as relaxed in r²SCANh", "program": "our DFT code", "as_run": ["Our DFT code calculated the response to a field and the vibrations at Γ by perturbation theory in r²SCANh, for the relaxed crystal. The force constants come from a coarser k-mesh than usual, and are corrected by the change that r²SCAN shows between the two."], "in_general": "Perturbation theory gives the electronic permittivity and, except in most magnets, the Born charges. Where it can't take the ground state's functional, another stands in. Harmonic vibrations give the ions' part. Against measurements, r²SCAN's electronic permittivity was typically 5% off (HSE06's 2%), at worst 31% high or 66% low, and the top frequency 3%. Across 120 crystals, r²SCAN's static permittivity was typically 4% off below 20, and 21% above. Our DFT code gives the electrons' response and force constants. A repeat uses VASP. Our own scripts take slopes where runs give only forces or Berry phases, impose symmetry and sum rules, find the modes, and apply Gonze and Lee's formulas."}, "notes": ["Our DFT code calculated the response to a field and the vibrations at Γ by perturbation theory in r²SCANh, for the relaxed crystal. The force constants come from a coarser k-mesh than usual, and are corrected by the change that r²SCAN shows between the two."], "caution": "Some of these results are doubtful; see the notes after them.", "values": {"electronic_permittivity": null, "static_permittivity": null, "refractive_index": null, "birefringence": null, "lowest_optical_vibration_at_Γ_in_cm⁻¹": null, "highest_vibration_at_Γ_without_the_longitudinal_shift_in_cm⁻¹": null, "highest_vibration_at_Γ_with_the_longitudinal_shift_in_cm⁻¹": null}, "structure": {"cell": {"a": 5.855, "c": 11.737}, "sites": [["Zn", "4a", 0, 0, 0], ["Sn", "4b", 0, 0, 0.5], ["As", "8d", 0.2284, 0.25, 0.125]], "relaxed_in": "r²SCANh", "starting_structure": "a measured one from the Crystallography Open Database"}, "notes_on_the_results": {"notes": ["This tool's values are printed only as calculated, and are too unsure to count as results. The response to a field didn't converge with the k-points of our usual mesh, and no finer one was run.", "Electronic permittivity ε∞, with the ions held: 10.93 in the plane of a and b and 11.16 along c, with a mean of 11.01. Well below the gap and above the vibrations, the mean gives a refractive index of 3.317, and the birefringence is 0.035, with the higher index for a field along c.", "Born charges in e, as means over directions: Zn +1.96, Sn +2.32, As −2.14 (principal values −2.45, −2.00 and −1.99).", "Static permittivity, with the ions free and the cell held: 13.0 in the plane of a and b and 13.4 along c, with a mean of 13.2. Of the 2.15 that the ions add to the mean, 1.14 comes from the vibration at 234 cm⁻¹ (kinetic energy 57% As and 35% Sn) and 0.63 from that at 233 cm⁻¹ (58% As, 28% Sn and 15% Zn). The lowest vibration that adds 0.1 or more is at 223 cm⁻¹ (61% As and 37% Zn), and adds 0.15. The polar vibrations' mean frequency, weighted by what each adds and taken over inverse squares, is 228 cm⁻¹. That leaves out those under 167 cm⁻¹, which together add only 0.04.", "Optical vibrations at Γ, without the longitudinal shift, in cm⁻¹: 68* (×2), 84*, 88, 94* (×2), 167* (×2), 187, 188, 193, 206, 223* (×2), 228* (×2), 233*, 234* (×2), 237, 239*. Those marked * are infrared-active. The lowest one's kinetic energy is 36% As, 33% Sn and 31% Zn, and the highest one's 68% As and 27% Zn. With the field that a long polar wave brings, the highest frequency in any direction is 255 cm⁻¹, and that vibration's kinetic energy is 53% As, 32% Zn and 14% Sn."], "on_the_method": {"caveats": ["This tool's values are printed only as calculated, and are too unsure to count as results."]}}, "run_times": {"this_calculation": ["Our DFT code, r²SCANh DFPT Γ-point phonons with their ground state (8 atoms, 32 k-points): 8.2 min on 16 vCPUs (AMD EPYC).", "Our DFT code, r²SCAN DFPT Γ-point phonons with their ground state (8 atoms, 32 k-points): 2.2 min on 4 vCPUs (Intel Xeon).", "Our DFT code, r²SCAN DFPT Γ-point phonons with their ground state (8 atoms, 200 k-points): 3.5 min on 16 vCPUs (Intel Xeon).", "Our DFT code, r²SCANh single point (8 atoms, 36 k-points): 65 s on 16 vCPUs (Intel Xeon).", "Our DFT code, r²SCANh DFPT permittivity and Born charges with their ground state (8 atoms, 36 k-points): 10 min on 16 vCPUs (AMD EPYC).", "Together these used 6.2 vCPU-hours."]}}